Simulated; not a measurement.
{"series": "Ions by the loss of OSiMe3 from Te(OSiMe3)X, in the gas", "what_changes": "the ligand X", "about": "These values are gathered from the members' own records, and the series may have further members that aren't given here. A pair of members is compared in the methods that have both. The methods disagree on it if two put it in opposite orders, each by more than any stated margin, and it's otherwise too close to tell if one is within that margin. Signs are counted likewise. A percentage is null where the mean size is within the margin. Agreement between methods doesn't show that they're right.", "quantities": [{"quantity": "the threshold at 0 K of dissociative attachment, with the electron on what is lost, in eV", "methods_and_checks": ["A threshold is the least energy that an electron has to bring for the parts at rest, with no barrier or resonance calculated, and a negative one means that the step gives out energy. Single points in PySCF, in a triple-zeta basis with diffuse functions (quadruple zeta for CCSD(T)), on ωB97X-D3(BJ) structures, with a shared spin–orbit shift and, unless the value is vertical, zero-point energy. A member may never have been made. Each ion has the lowest form that any start reached. Other isomers weren't searched for, and may lie lower. Thresholds of attachment aren't checked against measurements."], "members": [{"member": "e⁻ + TeH(OSiMe3) → TeH + OSiMe3⁻ (X = H)", "ωB97M-V": -0.31, "PBE0-D3(BJ)": -0.21, "r²SCAN-D4": -0.32, "B2GP-PLYP-D3(BJ)": -0.26, "CCSD(T)": -0.32}, {"member": "e⁻ + TeMe(OSiMe3) → TeMe + OSiMe3⁻ (X = Me)", "ωB97M-V": -0.17, "PBE0-D3(BJ)": -0.09, "r²SCAN-D4": -0.19, "B2GP-PLYP-D3(BJ)": -0.13, "CCSD(T)": -0.18}, {"member": "e⁻ + TeCl(OSiMe3) → TeCl + OSiMe3⁻ (X = Cl)", "ωB97M-V": -0.1, "PBE0-D3(BJ)": 0.0, "r²SCAN-D4": -0.09, "B2GP-PLYP-D3(BJ)": -0.04, "CCSD(T)": -0.1}], "agreement": {"margin": 0.05, "all methods": {"on_each_member's_sign": {"agree": 2, "disagree": 0, "too_close_to_tell": 1}, "on_each_pair's_order": {"agree": 3, "disagree": 0}}, "PBE0-D3(BJ) against ωB97M-V": {"on_each_member's_sign": {"agree": 2, "disagree": 0, "too_close_to_tell": 1}, "on_each_pair's_order": {"agree": 3, "disagree": 0}, "mean_difference": 0.0933, "mean_absolute_difference_as_percent_of_the_mean_size": 48.3, "mean_absolute_difference_in_changes_between_members_as_percent_of_their_mean_size": 9.5}, "r²SCAN-D4 against ωB97M-V": {"on_each_member's_sign": {"agree": 3, "disagree": 0}, "on_each_pair's_order": {"agree": 3, "disagree": 0}, "mean_difference": -0.00667, "mean_absolute_difference_as_percent_of_the_mean_size": 6.9, "mean_absolute_difference_in_changes_between_members_as_percent_of_their_mean_size": 14.3}, "B2GP-PLYP-D3(BJ) against ωB97M-V": {"on_each_member's_sign": {"agree": 2, "disagree": 0, "too_close_to_tell": 1}, "on_each_pair's_order": {"agree": 3, "disagree": 0}, "mean_difference": 0.05, "mean_absolute_difference_as_percent_of_the_mean_size": 25.9, "mean_absolute_difference_in_changes_between_members_as_percent_of_their_mean_size": 9.5}, "CCSD(T) against ωB97M-V": {"on_each_member's_sign": {"agree": 3, "disagree": 0}, "on_each_pair's_order": {"agree": 3, "disagree": 0}, "mean_difference": -0.00667, "mean_absolute_difference_as_percent_of_the_mean_size": 3.4, "mean_absolute_difference_in_changes_between_members_as_percent_of_their_mean_size": 4.8}}}, {"quantity": "the threshold at 0 K of dissociative ionisation, in eV", "methods_and_checks": ["A threshold is the least energy that an electron has to bring for the parts at rest, with no barrier or resonance calculated, and a negative one means that the step gives out energy. Single points in PySCF, in a triple-zeta basis with diffuse functions (quadruple zeta for CCSD(T)), on ωB97X-D3(BJ) structures, with a shared spin–orbit shift and, unless the value is vertical, zero-point energy. A member may never have been made. Each ion has the lowest form that any start reached. Other isomers weren't searched for, and may lie lower. The check that follows covers only the members that are marked as within it. On 16 measured thresholds of dissociative ionisation (of halomethanes, three hydrides and three carbonyls), ωB97M-V is off by a mean of 0.25 eV (2.1%), which passes the limit of 3% that was set beforehand, as do its trends."], "members": [{"member": "e⁻ + TeH(OSiMe3) → TeH⁺ + OSiMe3 + 2 e⁻ (X = H)", "ωB97M-V": 11.65, "PBE0-D3(BJ)": 11.59, "r²SCAN-D4": 11.51, "B2GP-PLYP-D3(BJ)": 11.69, "CCSD(T)": 11.72}, {"member": "e⁻ + TeMe(OSiMe3) → TeMe⁺ + OSiMe3 + 2 e⁻ (X = Me)", "ωB97M-V": 11.09, "PBE0-D3(BJ)": 10.98, "r²SCAN-D4": 10.89, "B2GP-PLYP-D3(BJ)": 11.13, "CCSD(T)": 11.2}, {"member": "e⁻ + TeCl(OSiMe3) → TeCl⁺ + OSiMe3 + 2 e⁻ (X = Cl)", "ωB97M-V": 11.68, "PBE0-D3(BJ)": 11.57, "r²SCAN-D4": 11.46, "B2GP-PLYP-D3(BJ)": 11.74, "CCSD(T)": 11.8}], "agreement": {"margin": 0.05, "all methods": {"on_each_member's_sign": {"agree": 3, "disagree": 0}, "on_each_pair's_order": {"agree": 2, "disagree": 0, "too_close_to_tell": 1}}, "PBE0-D3(BJ) against ωB97M-V": {"on_each_member's_sign": {"agree": 3, "disagree": 0}, "on_each_pair's_order": {"agree": 2, "disagree": 0, "too_close_to_tell": 1}, "mean_difference": -0.0933, "mean_absolute_difference_as_percent_of_the_mean_size": 0.8, "mean_absolute_difference_in_changes_between_members_as_percent_of_their_mean_size": 8.5}, "r²SCAN-D4 against ωB97M-V": {"on_each_member's_sign": {"agree": 3, "disagree": 0}, "on_each_pair's_order": {"agree": 2, "disagree": 0, "too_close_to_tell": 1}, "mean_difference": -0.187, "mean_absolute_difference_as_percent_of_the_mean_size": 1.6, "mean_absolute_difference_in_changes_between_members_as_percent_of_their_mean_size": 13.6}, "B2GP-PLYP-D3(BJ) against ωB97M-V": {"on_each_member's_sign": {"agree": 3, "disagree": 0}, "on_each_pair's_order": {"agree": 2, "disagree": 0, "too_close_to_tell": 1}, "mean_difference": 0.0467, "mean_absolute_difference_as_percent_of_the_mean_size": 0.4, "mean_absolute_difference_in_changes_between_members_as_percent_of_their_mean_size": 3.4}, "CCSD(T) against ωB97M-V": {"on_each_member's_sign": {"agree": 3, "disagree": 0}, "on_each_pair's_order": {"agree": 2, "disagree": 0, "too_close_to_tell": 1}, "mean_difference": 0.1, "mean_absolute_difference_as_percent_of_the_mean_size": 0.9, "mean_absolute_difference_in_changes_between_members_as_percent_of_their_mean_size": 8.5}}}, {"quantity": "the threshold at 0 K of dissociative attachment, with the electron on what remains, in eV", "methods_and_checks": ["A threshold is the least energy that an electron has to bring for the parts at rest, with no barrier or resonance calculated, and a negative one means that the step gives out energy. Single points in PySCF, in a triple-zeta basis with diffuse functions (quadruple zeta for CCSD(T)), on ωB97X-D3(BJ) structures, with a shared spin–orbit shift and, unless the value is vertical, zero-point energy. A member may never have been made. Each ion has the lowest form that any start reached. Other isomers weren't searched for, and may lie lower. Thresholds of attachment aren't checked against measurements."], "members": [{"member": "e⁻ + TeH(OSiMe3) → TeH⁻ + OSiMe3 (X = H)", "ωB97M-V": 0.61, "PBE0-D3(BJ)": 0.55, "r²SCAN-D4": 0.46, "B2GP-PLYP-D3(BJ)": 0.76, "CCSD(T)": 0.72}, {"member": "e⁻ + TeMe(OSiMe3) → TeMe⁻ + OSiMe3 (X = Me)", "ωB97M-V": 1.1, "PBE0-D3(BJ)": 1.05, "r²SCAN-D4": 0.97, "B2GP-PLYP-D3(BJ)": 1.24, "CCSD(T)": 1.2}, {"member": "e⁻ + TeCl(OSiMe3) → TeCl⁻ + OSiMe3 (X = Cl)", "ωB97M-V": 0.49, "PBE0-D3(BJ)": 0.48, "r²SCAN-D4": 0.44, "B2GP-PLYP-D3(BJ)": 0.66, "CCSD(T)": 0.62}], "agreement": {"margin": 0.05, "all methods": {"on_each_member's_sign": {"agree": 3, "disagree": 0}, "on_each_pair's_order": {"agree": 2, "disagree": 0, "too_close_to_tell": 1}}, "PBE0-D3(BJ) against ωB97M-V": {"on_each_member's_sign": {"agree": 3, "disagree": 0}, "on_each_pair's_order": {"agree": 3, "disagree": 0}, "mean_difference": -0.04, "mean_absolute_difference_as_percent_of_the_mean_size": 5.5, "mean_absolute_difference_in_changes_between_members_as_percent_of_their_mean_size": 8.2}, "r²SCAN-D4 against ωB97M-V": {"on_each_member's_sign": {"agree": 3, "disagree": 0}, "on_each_pair's_order": {"agree": 2, "disagree": 0, "too_close_to_tell": 1}, "mean_difference": -0.11, "mean_absolute_difference_as_percent_of_the_mean_size": 15.0, "mean_absolute_difference_in_changes_between_members_as_percent_of_their_mean_size": 16.4}, "B2GP-PLYP-D3(BJ) against ωB97M-V": {"on_each_member's_sign": {"agree": 3, "disagree": 0}, "on_each_pair's_order": {"agree": 3, "disagree": 0}, "mean_difference": 0.153, "mean_absolute_difference_as_percent_of_the_mean_size": 20.9, "mean_absolute_difference_in_changes_between_members_as_percent_of_their_mean_size": 4.9}, "CCSD(T) against ωB97M-V": {"on_each_member's_sign": {"agree": 3, "disagree": 0}, "on_each_pair's_order": {"agree": 3, "disagree": 0}, "mean_difference": 0.113, "mean_absolute_difference_as_percent_of_the_mean_size": 15.5, "mean_absolute_difference_in_changes_between_members_as_percent_of_their_mean_size": 4.9}}}]}